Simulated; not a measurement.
{"formula": "Bi7Ta3O18", "space_group": "P1", "property": "vacancy", "of": {"defect": "O vacancy", "site": ["O", "1a", 0.7378, 0.5294, 0.0644], "charge": 0}, "method": {"name": "r²SCAN supercell, relaxed in a fixed cell", "program": "dft", "known_error": "In 25 pure metals the vacancy's energy was 0.3 eV from the measured one on average and up to 1.1 eV off, and O's in twelve oxides 0.8 eV and up to 1.9; no alloy or metallic compound was checked, and of magnetic compounds only two oxides, whose O vacancies were 0.3 and 0.9 eV too high."}, "notes": ["It is in a supercell of 112 atoms that repeats every 10.1 Å.", "In the compound the chemical potential of O is at most its element's, and wherever it is lower, the vacancy costs less by as much.", "Only the neutral defect was calculated, though in a crystal with a gap a charged one may cost less.", "An element's sites are numbered in the order in which the structure lists them.", "The values leave out spin–orbit coupling.", "The remaining notes are on the crystal's structure and ground state.", "With spin–orbit coupling a gap in r²SCAN is usually too narrow, so it needn't be nearer the real one than the gap without."], "caution": "The crystal's structure or ground state is in some doubt; see the notes after the results.", "values": {"formation_energy_with_its_atom_put_in_its_element_eV": 3.12, "the_same_with_no_atom_moved_eV": 3.45, "element_as": "O₂ molecules", "change_of_net_moment_muB": 0.0}, "structure": {"cell": {"a": 6.655, "b": 7.613, "c": 16.687, "alpha": 103.15, "beta": 94.23, "gamma": 90.06}, "sites": [["Bi", "1a", 0, 0, 0], ["Bi", "1a", 0.0025, 0.4811, 0.9764], ["Bi", "1a", 0.132, 0.0336, 0.5845], ["Bi", "1a", 0.1297, 0.5413, 0.6197], ["Bi", "1a", 0.2998, 0.9045, 0.7992], ["Bi", "1a", 0.3573, 0.3889, 0.7959], ["Bi", "1a", 0.4681, 0.7556, 0.016], ["Bi", "1a", 0.4751, 0.2534, 0.0173], ["Bi", "1a", 0.6162, 0.8046, 0.616], ["Bi", "1a", 0.6292, 0.2927, 0.5884], ["Bi", "1a", 0.669, 0.0984, 0.2009], ["Bi", "1a", 0.7206, 0.5939, 0.1897], ["Bi", "1a", 0.9013, 0.7033, 0.4116], ["Bi", "1a", 0.9587, 0.2159, 0.4048], ["Ta", "1a", 0.1915, 0.8427, 0.188], ["Ta", "1a", 0.1952, 0.341, 0.1902], ["Ta", "1a", 0.418, 0.4611, 0.4167], ["Ta", "1a", 0.4237, 0.9566, 0.4119], ["Ta", "1a", 0.828, 0.6462, 0.7936], ["Ta", "1a", 0.8334, 0.1417, 0.7908], ["O", "1a", 0.1228, 0.579, 0.7598], ["O", "1a", 0.1276, 0.1781, 0.7781], ["O", "1a", 0.1179, 0.505, 0.434], ["O", "1a", 0.1239, 0.9272, 0.4443], ["O", "1a", 0.1348, 0.5978, 0.2007], ["O", "1a", 0.1625, 0.3143, 0.0606], ["O", "1a", 0.1655, 0.739, 0.0616], ["O", "1a", 0.2421, 0.0777, 0.1605], ["O", "1a", 0.2882, 0.8222, 0.6656], ["O", "1a", 0.303, 0.9275, 0.2993], ["O", "1a", 0.3086, 0.9812, 0.9652], ["O", "1a", 0.3179, 0.3677, 0.2978], ["O", "1a", 0.316, 0.4717, 0.9347], ["O", "1a", 0.333, 0.3243, 0.6473], ["O", "1a", 0.3575, 0.2192, 0.4375], ["O", "1a", 0.4568, 0.9779, 0.5372], ["O", "1a", 0.4601, 0.563, 0.5369], ["O", "1a", 0.4711, 0.6983, 0.3952], ["O", "1a", 0.4912, 0.3664, 0.156], ["O", "1a", 0.4913, 0.7872, 0.1577], ["O", "1a", 0.5472, 0.1005, 0.8026], ["O", "1a", 0.553, 0.7032, 0.8035], ["O", "1a", 0.6449, 0.0378, 0.0725], ["O", "1a", 0.6947, 0.0068, 0.4012], ["O", "1a", 0.6992, 0.4034, 0.4058], ["O", "1a", 0.7378, 0.5294, 0.0644], ["O", "1a", 0.7766, 0.5397, 0.6687], ["O", "1a", 0.7744, 0.1382, 0.6723], ["O", "1a", 0.798, 0.41, 0.8208], ["O", "1a", 0.8812, 0.7813, 0.5385], ["O", "1a", 0.8872, 0.8817, 0.764], ["O", "1a", 0.9038, 0.1604, 0.912], ["O", "1a", 0.9113, 0.8939, 0.197], ["O", "1a", 0.9153, 0.2987, 0.2016], ["O", "1a", 0.9311, 0.7474, 0.9066], ["O", "1a", 0.9693, 0.2572, 0.533]], "relaxed_in": "r²SCAN", "starting_structure": "a measured one from the Crystallography Open Database"}, "ground_state": {"method": "r²SCAN", "program": "dft", "energy_above_hull_meV_per_atom": 3, "magnetic_order": "none"}, "notes_on_the_results": {"notes": ["Of the sites that DFT relaxed, the cheapest is O26.", "Relaxing moves the nearest atoms: 2 Bi by 0.02 to 0.22 Å inwards.", "The crystal's gap in r²SCAN is 3.00 eV, and the vacancy leaves 2.0 electrons in it, about 1.3 eV above the valence band.", "A learned potential (PET-OMat) gave DFT its first guesses, and found no other low minimum by pushing the atoms around this vacancy. Also relaxed: O30, 0.06 eV higher (its largest move is Bi's 0.27 Å, its shortest new contact is Bi–Bi at 3.54 Å and its highest filled level lies about 1.3 eV above the valence band); O23, 0.13 eV higher (its largest move is O's 0.29 Å and its highest filled level lies about 1.3 eV above the valence band); O36, 0.15 eV higher (its largest move is Bi's 0.27 Å and its highest filled level lies about 1.3 eV above the valence band); O14, 0.41 eV higher; O11, 0.42 eV higher; O9, 0.42 eV higher; O13, 0.46 eV higher; O4, 0.93 eV higher; O3, 1.05 eV higher; O7, 1.07 eV higher; O1, 1.10 eV higher; O27 from a pushed guess, 1.10 eV higher; and 16 more. Further sites were relaxed only with that potential, which puts O31, O15, O18 and 5 more higher, though it can misrank them, but can't rule out O12, O19 and O20.", "The remaining notes are on the crystal's structure and ground state.", "The ground state's band edges weren't searched for again with spin–orbit coupling, so its gap with that may be too wide.", "Without spin–orbit coupling, a wide gap in r²SCAN of an oxide of Bi is typically within about 10% of the measured edge of absorption."]}, "run_times": {"this_property": ["The learned potential PET-OMat, relaxations of a supercell with a vacancy (111 atoms, 36 defect positions): 18 min on 16 vCPUs (AMD EPYC).", "r²SCAN relaxation in a fixed cell, 45 runs (4 k-points): from 41 s (111 atoms, 11 steps) to 6.4 min (111 atoms, 29 steps) on 16 vCPUs, summing to 1.7 h.", "r²SCAN single point, 119 runs: from 16 s (56 atoms, 8 k-points) to 3.1 min (111 atoms, 4 k-points, spin-polarised) on 16 vCPUs, summing to 2.4 h.", "Together these used 70 vCPU-hours.", "Its runs, timed or not, include those on the perfect crystal, but not any shared ones behind its element's energy."]}}